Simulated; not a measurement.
{"film": "amorphous In–Ga oxide (In:Ga = 1:5)", "defect": "an oxygen vacancy", "method": "Plane-wave PAW DFT in VASP 6.6.1, with the potentials In_d, Ga_d_GW, Zn, O and H, at 450 eV, in a periodic amorphous cell of about 72 metal atoms, made self-consistent at the one k-point (¼, ¼, ¼). Each run begins with a rough one in PBEsol, which in a charged cell gives a BRMIX warning, as it starts from neutral atoms. Every run is a single point at a structure that r²SCAN relaxed in our DFT code, in a cell that a learned potential had quenched. A defect's structure is a minimum from a search about one site. It needn't be the lowest there, nor its charge the stable one. The cell has one defect for about 100 O, and a uniform background cancels any charge. Its O are matched to the perfect film's by the least movement, which also names any vacant site, and a distance from the defect is from the nearest of that site and its H. r²SCAN and LAK are meta-GGAs, and HSE06 is a screened hybrid. A quadrupole coupling, as NMR sees it, is C_Q = eQV_zz/h, where V_zz is the largest principal value in size of the electric field gradient at the nucleus, with the atoms at rest and no spin. η is that tensor's asymmetry, from 0 to 1, and near 1 the sign of C_Q means little. Q is 2.85783 for ²H, −25.58 for ¹⁷O, 772 for ¹¹⁵In, 107 for ⁷¹Ga and 122 for ⁶⁷Zn, in mb (Pyykkö, Mol. Phys. 116, 1328, 2018), the last good to 8%. The cores are frozen, so their polarisation is left out. The atoms described are any H, any hydroxyl's O, the nearest metal to any H on metal and, where electrons are trapped, the nearby metal or pair of metals whose spheres gain most s electrons in r²SCAN. Beside an H, those must also match the metals that hold the electrons in our DFT code. If that leaves no O or no metal, the most changed one is added, which is that within 4 Å whose 1s level the defect moves most, up or down. In, Ga and Zn count as bonded to O within 2.65, 2.35 and 2.5 Å, and to H within 2.45, 2.2 and 2.25, and H to O within 1.3.", "film's_making": "The film is modelled by 8 cubic, periodic and stoichiometric cells of 180 atoms, with no surface and no hydrogen of their own. A learned potential cooled each from a melt, at 10 K/ps from 1,900 to 700 K, at no pressure. r²SCAN relaxed the cells to zero pressure, though a cube keeps a shear stress of about 1 GPa, and aged them: it put a vacancy (neutral, and +2) or a proton at each O, or a hydride beside each metal atom, relaxed, undid that and relaxed again, and kept any form that was over 0.04 eV lower with no O–O or metal–metal bond. A wider search can still find lower ones. A sputtered or ALD film isn't made so, and its structure may differ.", "known_errors": "Against PySCF's r²SCAN with all electrons in 11 small molecules, the gradients at In, Ga and Zn were on average 10 to 12% too small with the usual potentials, and 2 to 4% with semicore ones, which free the next s and p shells. With either they were about 4% too small at O, and 3% too large at H. In four cells of amorphous InGaZnO₄, semicore potentials raised In's by 10%, Ga's by 9% and Zn's by 4%. No value here is corrected for that. In five defects' cells with the usual potentials, a cutoff of 600 eV or four k-points moved an element's in r²SCAN by under 1% on average. No larger cell was tried, and no second code has repeated a film.", "lab_check": "Against seven measured couplings of Zn, Ga and O in crystalline oxides and hydroxides, r²SCAN's median miss was 20%, which misses our bar of 15%, LAK's 20% and HSE06's 18%. r²SCAN's were 20 to 26% too small at three Ga, 43% at the one Zn, and up to 17% too large at three O. With semicore potentials, which we tried afterwards, its median miss was 18%. We found none at In or H, or in a film.", "series": "Quadrupole couplings: oxygen vacancies in amorphous In–Ga oxide (In:Ga = 1:5)", "cell": {"name": "cell 2, site 125", "atoms_with_no_defect": "In12 Ga60 O108", "side_Å": 12.98, "film's_density_g/cm³": 5.5}, "charge": "0", "metals_about_the_vacant_site_in_the_perfect_film": "Ga3", "atoms_within_4_Å_of_the_defect_or_described_below,_by_their_numbers_in_this_cell,_xyz_in_Å": "the vacant site: 0.00 0.00 0.00; Ga 35: -0.91 -0.55 1.08; Ga 48: 0.89 1.09 0.73; Ga 57: 1.44 -1.00 -1.27; O 117: 1.97 0.71 -0.95; O 125: -0.14 -1.24 -2.26; O 112: -2.66 -0.33 0.33; O 132: 1.74 -2.23 0.04; O 104: 2.18 0.31 1.89; O 162: -0.94 -2.41 1.52; O 126: -0.55 2.15 2.19; O 96: -0.72 -0.43 3.00; O 109: 1.23 2.90 0.48; Ga 64: -1.63 -2.34 -1.99; O 101: -0.44 1.52 -3.36; Ga 40: -0.43 -0.28 -3.83; Ga 29: -3.67 -0.23 -1.25; In 10: 3.20 -1.61 1.58; O 100: 2.69 -1.50 -2.54; In 7: 0.62 -3.94 0.25", "nuclei": [{"nucleus": "¹⁷O of atom 117", "is": "the most changed O within 4 Å", "neighbours_(and_how_many_O_each_metal_has)": "Ga at 1.82 Å (4 O), Ga at 1.88 Å (4 O), Ga at 2.04 Å (4 O)", "from_the_defect_Å": 2.3, "in_the_perfect_film": "Ga at 1.82 Å (4 O), Ga at 1.87 Å (5 O), Ga at 2.01 Å (5 O)", "moved_from_there_Å": 0.23, "in_the_perfect_film_in_r²SCAN": {"C_Q_MHz": 4.38, "η": 0.98}, "C_Q_MHz": {"r²SCAN": -5.08, "LAK": -4.82, "HSE06": -5.23}, "η": {"r²SCAN": 0.98, "LAK": 0.93, "HSE06": 1.0}}, {"nucleus": "⁷¹Ga of atom 35", "is": "a metal with a share of the trapped electrons", "neighbours": "O at 1.91, 1.92 and 1.93 Å; nearest metal Ga at 2.46 Å", "from_the_defect_Å": 1.52, "in_the_perfect_film": "O at 1.80, 1.84, 1.86 and 1.87 Å; nearest metal Ga at 2.76 Å", "moved_from_there_Å": 0.33, "s_electrons_gained_in_r²SCAN": 0.1, "in_the_perfect_film_in_r²SCAN": {"C_Q_MHz": 17.8, "η": 0.73}, "C_Q_MHz": {"r²SCAN": -24.1, "LAK": -25.3, "HSE06": -25.2}, "η": {"r²SCAN": 0.96, "LAK": 0.91, "HSE06": 0.95}}, {"nucleus": "⁷¹Ga of atom 48", "is": "a metal with a share of the trapped electrons", "neighbours": "O at 1.85, 1.90, 2.04 and 2.31 Å; nearest metal Ga at 2.46 Å", "from_the_defect_Å": 1.59, "in_the_perfect_film": "O at 1.82, 1.85, 1.86, 2.01 and 2.18 Å; nearest metal Ga at 2.87 Å", "moved_from_there_Å": 0.28, "s_electrons_gained_in_r²SCAN": 0.08, "in_the_perfect_film_in_r²SCAN": {"C_Q_MHz": 21.0, "η": 0.99}, "C_Q_MHz": {"r²SCAN": -25.0, "LAK": -26.2, "HSE06": -26.1}, "η": {"r²SCAN": 0.88, "LAK": 0.86, "HSE06": 0.85}}], "other_atoms_within_4_Å": {"columns": "the atom (and its neighbours), its distance from the defect in Å, C_Q in MHz in the perfect film in r²SCAN, the same here in r²SCAN, LAK and HSE06, and η here in r²SCAN", "rows": ["Ga 57 (4 O, was 5 O) 2.17 7.4 -12.8 -12.9 -13.4 0.80", "O 125 (Ga3) 2.58 6.03 6.07 5.67 6.29 0.16", "O 112 (InGa2) 2.70 5.43 5.69 5.28 5.90 0.57", "O 132 (In2Ga) 2.83 5.46 5.69 5.33 5.91 0.45", "O 104 (InGa2) 2.90 4.70 4.89 4.51 5.06 0.25", "O 162 (InGa3) 3.00 -2.19 -2.97 -2.82 -3.05 0.84", "O 126 (Ga3) 3.11 4.86 -4.86 -4.51 -5.14 0.80", "O 96 (Ga3) 3.12 4.99 4.49 4.17 4.67 0.23", "O 109 (Ga3) 3.18 -4.46 -4.43 -4.20 -4.62 0.40", "Ga 64 (4 O) 3.47 16.7 -19.3 -19.4 -20.4 0.98", "O 101 (Ga3) 3.71 4.97 4.90 4.60 5.07 0.04", "Ga 40 (4 O) 3.86 -9.4 -11.0 -11.1 -11.5 0.53", "Ga 29 (4 O) 3.88 18.6 15.7 15.7 16.2 0.83", "In 10 (6 O) 3.91 98 131 130 137 0.36", "O 100 (Ga3) 3.99 5.20 5.01 4.67 5.23 0.31", "In 7 (6 O) 4.00 -251 -252 -249 -266 0.12"]}, "run_times": ["r²SCAN ground state, with core levels and field gradients, in VASP, 2 runs (179 to 180 atoms): 622 to 737 s each on 16 vCPUs (Intel Xeon).", "LAK ground state, with core levels and field gradients, in VASP (179 atoms): 1,169 s on 16 vCPUs (AMD EPYC).", "HSE06 ground state, with core levels and field gradients, in VASP (179 atoms): 3,541 s on 16 vCPUs (AMD EPYC)."]}